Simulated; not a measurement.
{"material": "amorphous SiO₂/largely crystalline HfO₂ with an oxide layer of 75% P and 25% Ti", "family": "dipole layers between amorphous silica and largely crystalline hafnia", "design": {"dopant": "P", "codopant": "Ti", "share": 25}, "added_cations_1e14_per_cm2": {"P": 5.44, "Ti": 1.81}, "method": "Learned potentials made this structure. NEP89 quenched the two films, and PET-MAD relaxed them, and then, with every mass set to 25 u, melted the middle of the stack at 5000 K, held it at 3200 K for 4.5 ps, cooled it to 1400 K in 9 ps and then to 100 K, and relaxed it. r²SCAN at 500 eV (PAW, Γ point, dipole correction) then relaxed it for up to 12 steps, towards 0.12 eV/Å. Atoms tagged 0 stayed where the potentials put them, and those tagged 2 moved as one body. The undoped stacks' and crystalline oxides' values were calculated beforehand in the DFT code, with the same PAW files. A threshold shift is the vacuum step of a blank, which is the same stack with a layer of HfO₂, less this stack's. Each film's order is measured by the strongest Bragg peak of its outermost 12 cations, which is 1 in a perfect crystal. With only that many atoms, even a glass has a sizeable peak by chance. They are mostly atoms that are held during the melt, so either film can be less ordered nearer the layer. A cell counts only if a chain of bonds to oxygen joins the silica to the hafnia. By our own rule, a bond is within 1.25 times the sum of two covalent radii, or 3.1 Å for Ag, Cd, Hg, Tl, Pb, Bi and Po. This test wasn't applied to the blank's cells, or to those of the check against measurements. In trials with P alone, no chain of bonds joined the silica to the hafnia in 3 of 16 cells. The shift of such a cell is that of two separate faces with the oxide between them, and not of a bonded gate stack.", "check_against_measurements": "This method missed its check: for six elements, differences between mean shifts were 0.32 V off, where 0.25 was allowed and predicting no change gives 0.44. That supports a large change's direction, and not its size. The other quantities are unchecked. No measured shift was compared for P. Measured with Ti alone, in other stacks: about +0.25 V for 1 nm of its oxide (Maeng et al., Applied Physics Letters 96, 082905, 2010).", "limits": "There is no silicon channel, gate metal or fixed charge, and the layer was put at the interface by hand. The potentials have no explicit long-range electrostatics. PET-MAD's energies favour large dipoles more than r²SCAN's do, so it probably exaggerates differences between layers. The slab's free faces can set its gap. The melt's height is fixed by an assumed volume for each oxide, which the added thickness mostly repeats.", "zero_of_the_shifts": "The blank only adds HfO₂ to HfO₂, which should shift nothing, yet its vacuum step lies 0.26 ± 0.05 V from that of the stack with no layer, for an unknown cause. So the zero of these shifts is unsure by about that much, and those from the blank were mostly more negative than the measured ones.", "threshold_shift_of_all_cells_V": {"mean": -0.419, "standard_error": 0.09, "cells": 112, "mean_from_the_stack_with_no_layer": -0.178}, "r2SCAN": {"vacuum_step_hafnia_less_silica_eV": -1.667, "slab_gap_eV": 2.904, "highest_filled_state_shares": {"O": 0.94, "Si": 0.0, "Hf": 0.01, "P": 0.04, "Ti": 0.01}, "lowest_empty_state_shares": {"O": 0.21, "Si": 0.01, "Hf": 0.0, "P": 0.01, "Ti": 0.76}, "threshold_shift_V": 0.05, "largest_force_left_eV_per_angstrom": 0.587, "dopants": {"P": {"effective_coordination_number": 3.85, "oxygen_bond_angstrom": 1.536, "share_of_its_oxygens_on_Si": 0.17, "share_of_its_oxygens_on_Hf": 0.43}, "Ti": {"effective_coordination_number": 4.13, "oxygen_bond_angstrom": 1.854, "share_of_its_oxygens_on_Si": 0.22, "share_of_its_oxygens_on_Hf": 0.33}}, "strongest_Bragg_peak_of_the_outermost": {"Hf": 1.0, "Si": 0.66}, "fewest_bonds_to_cut_to_part_the_films": 3, "Si_O_Si_bridges": 45, "oxygens_on_one_Si": 6, "O_O_bonds": 0}, "structure_from_the_learned_potentials": {"cell_angstrom": [10.5, 10.5, 30.0], "elements": "O O O O Si O Si O O O O O Si O O Si Si Si O Si Si O O O Si O Si O O Si O O O Si O O O O O Si Si O O Si O O O O O Si Si O O O O O O Si Si O Si O O O Si Si O O Si O O Si O O Hf Hf O O O O O O O O O Hf Hf O Hf O Hf Hf Hf Hf O O Hf O Hf O O O O O O O O Hf Hf O Hf Hf Hf O O O Hf O O O O O O Hf O Hf O O O O O O Hf Hf O O O Hf O O O O Hf Hf O P P P O O O O O Ti O O O O O O O P O O P O O Ti O P O", "tags": "101100001101111010111001000011101101111100010001011101000000111001010010112112121122211212111222212212111212222211222221211211111212212111122212111111111111111111111111111", "positions_angstrom": [[4.377, 7.516, 10.65], [8.443, 6.073, 7.863], [6.078, 3.588, 11.833], [4.675, 10.097, 11.735], [9.724, 2.888, 8.345], [2.887, 0.908, 8.049], [4.263, 3.494, 7.017], [10.034, 6.24, 5.853], [0.653, 9.195, 10.267], [9.607, 8.238, 12.215], [4.219, 4.968, 6.35], [9.543, 6.383, 10.471], [3.632, 1.769, 9.245], [5.024, 5.119, 9.931], [7.99, 6.759, 15.31], [7.697, 0.242, 5.874], [2.056, 2.471, 11.94], [8.454, 5.959, 6.23], [6.721, 1.136, 11.615], [2.293, 5.561, 11.98], [6.267, 4.92, 10.938], [3.634, 6.554, 8.212], [2.22, 6.694, 6.047], [9.372, 0.257, 11.476], [1.938, 1.7, 6.963], [7.77, 4.581, 5.64], [6.352, 8.117, 6.134], [4.83, 7.526, 5.99], [7.582, 4.803, 10.016], [5.787, 0.229, 10.699], [8.623, 2.79, 11.998], [3.028, 2.708, 6.261], [8.91, 8.79, 8.983], [8.884, 5.468, 9.316], [8.655, 2.882, 7.157], [9.225, 1.926, 9.538], [6.221, 6.192, 11.94], [3.581, 6.218, 12.737], [2.921, 1.952, 10.677], [9.561, 1.817, 11.116], [7.491, 9.409, 8.517], [9.236, 10.458, 5.431], [0.541, 7.594, 7.948], [10.392, 9.536, 11.71], [6.641, 9.567, 5.402], [3.904, 3.24, 8.609], [10.012, 4.357, 8.979], [6.708, 9.684, 9.904], [6.643, 8.289, 7.717], [3.876, 6.248, 9.742], [7.094, 2.483, 12.4], [2.339, 1.64, 13.312], [7.672, 0.173, 7.508], [0.912, 6.276, 12.384], [0.144, 10.117, 7.716], [0.609, 8.67, 5.547], [5.844, 3.1, 6.846], [0.024, 8.908, 8.796], [0.727, 7.261, 6.348], [7.322, 1.73, 5.322], [9.88, 6.666, 12.038], [2.308, 3.999, 12.339], [2.479, 5.731, 10.374], [1.306, 0.767, 5.791], [0.179, 10.134, 6.085], [4.859, 7.036, 12.148], [0.671, 2.4, 7.763], [0.832, 9.957, 12.958], [3.73, 6.478, 6.614], [7.495, 7.1, 5.588], [5.023, 1.03, 9.541], [7.357, 3.101, 6.229], [4.841, 1.829, 21.079], [10.278, 9.677, 20.775], [7.487, 7.168, 24.25], [3.781, 1.909, 19.289], [8.214, 0.509, 17.946], [8.635, 1.918, 24.678], [0.622, 0.55, 18.584], [8.961, 3.669, 22.865], [7.287, 8.871, 16.93], [2.844, 8.42, 16.982], [3.384, 5.414, 24.675], [0.987, 3.665, 22.672], [0.948, 8.917, 24.63], [1.727, 10.318, 20.614], [0.901, 3.632, 20.522], [8.636, 8.916, 24.678], [8.016, 3.7, 20.794], [6.235, 3.67, 22.665], [5.743, 0.066, 20.512], [6.728, 2.278, 18.098], [5.398, 5.564, 19.076], [7.487, 3.668, 24.251], [3.39, 8.921, 24.674], [6.194, 8.919, 24.619], [4.826, 8.92, 23.144], [1.651, 5.547, 20.51], [10.078, 8.918, 23.156], [3.389, 1.918, 24.674], [9.1, 7.393, 20.067], [3.706, 3.668, 22.857], [5.202, 3.499, 18.753], [9.74, 9.438, 16.638], [2.118, 2.045, 20.516], [3.711, 7.168, 22.865], [7.391, 1.742, 20.247], [4.826, 1.92, 23.144], [7.49, 0.166, 24.251], [0.945, 1.919, 24.632], [10.078, 1.919, 23.157], [2.24, 3.666, 24.254], [9.08, 0.44, 19.87], [0.321, 4.206, 18.696], [8.959, 7.171, 22.859], [6.19, 5.419, 24.622], [2.24, 7.168, 24.255], [6.237, 7.166, 22.663], [0.989, 7.171, 22.671], [5.225, 8.711, 21.06], [3.71, 0.171, 22.858], [8.241, 3.538, 18.74], [7.601, 9.627, 20.38], [2.244, 0.167, 24.256], [6.318, 5.57, 17.214], [10.498, 6.303, 19.243], [5.502, 0.842, 18.654], [3.51, 10.482, 19.69], [9.717, 4.932, 20.954], [0.942, 5.422, 24.623], [7.978, 2.725, 16.31], [8.632, 5.421, 24.674], [4.823, 5.417, 23.146], [7.25, 7.588, 20.684], [6.194, 1.921, 24.618], [3.598, 6.713, 18.761], [6.992, 5.344, 20.451], [9.503, 3.985, 17.133], [2.542, 8.852, 21.54], [8.962, 0.168, 22.865], [0.988, 0.167, 22.675], [6.237, 0.167, 22.665], [2.949, 7.057, 20.8], [10.074, 5.421, 23.15], [7.974, 0.365, 15.473], [4.801, 9.693, 13.272], [8.367, 9.93, 16.76], [1.169, 1.292, 17.306], [9.49, 4.781, 15.274], [7.152, 4.631, 14.216], [0.109, 2.299, 16.848], [5.891, 1.681, 16.225], [0.544, 2.286, 11.452], [1.92, 0.144, 14.203], [7.104, 2.13, 13.982], [2.466, 2.014, 17.721], [4.485, 5.704, 20.977], [1.596, 7.976, 19.287], [6.466, 7.331, 18.923], [1.516, 0.467, 16.034], [8.951, 5.907, 13.102], [2.367, 7.441, 17.945], [3.354, 9.593, 13.824], [9.878, 2.144, 20.94], [8.322, 5.472, 14.488], [1.349, 6.364, 17.564], [5.274, 8.206, 13.174], [7.497, 6.888, 17.139], [5.678, 0.03, 14.064], [7.168, 1.718, 15.426], [9.042, 5.989, 17.756]]}, "structure_after_r2SCAN": {"cell_angstrom": [10.5, 10.5, 30.0], "elements": "O O O O Si O Si O O O O O Si O O Si Si Si O Si Si O O O Si O Si O O Si O O O Si O O O O O Si Si O O Si O O O O O Si Si O O O O O O Si Si O Si O O O Si Si O O Si O O Si O O Hf Hf O O O O O O O O O Hf Hf O Hf O Hf Hf Hf Hf O O Hf O Hf O O O O O O O O Hf Hf O Hf Hf Hf O O O Hf O O O O O O Hf O Hf O O O O O O Hf Hf O O O Hf O O O O Hf Hf O P P P O O O O O Ti O O O O O O O P O O P O O Ti O P O", "tags": "101100001101111010111001000011101101111100010001011101000000111001010010112112121122211212111222212212111212222211222221211211111212212111122212111111111111111111111111111", "positions_angstrom": [[4.294, 7.582, 10.649], [8.443, 6.073, 7.863], [6.139, 3.653, 11.728], [4.839, 10.229, 11.786], [9.724, 2.888, 8.345], [2.887, 0.908, 8.049], [4.263, 3.494, 7.017], [10.034, 6.24, 5.853], [0.74, 9.201, 10.223], [9.717, 8.298, 12.188], [4.219, 4.968, 6.35], [9.674, 6.499, 10.344], [3.664, 1.755, 9.227], [5.035, 5.195, 9.898], [7.951, 7.01, 14.958], [7.697, 0.242, 5.874], [2.114, 2.525, 11.874], [8.454, 5.959, 6.23], [6.91, 1.241, 11.358], [2.28, 5.558, 11.984], [6.272, 5.04, 10.916], [3.634, 6.554, 8.212], [2.22, 6.694, 6.047], [9.754, 0.385, 11.662], [1.938, 1.7, 6.963], [7.77, 4.581, 5.64], [6.352, 8.117, 6.134], [4.83, 7.526, 5.99], [7.625, 4.961, 10.057], [5.872, 0.276, 10.633], [8.754, 2.891, 11.904], [3.028, 2.708, 6.261], [8.916, 8.813, 9.0], [8.934, 5.519, 9.3], [8.655, 2.882, 7.157], [9.263, 1.873, 9.52], [6.136, 6.288, 11.936], [3.504, 6.296, 12.752], [3.041, 1.909, 10.706], [9.716, 1.891, 11.073], [7.491, 9.409, 8.517], [9.236, 10.458, 5.431], [0.541, 7.594, 7.948], [10.638, 9.531, 11.73], [6.641, 9.567, 5.402], [3.904, 3.24, 8.609], [10.012, 4.357, 8.979], [6.715, 9.633, 9.91], [6.643, 8.289, 7.717], [3.849, 6.287, 9.745], [7.209, 2.569, 12.196], [2.165, 1.658, 13.249], [7.672, 0.173, 7.508], [0.854, 6.179, 12.389], [0.144, 10.117, 7.716], [0.609, 8.67, 5.547], [5.844, 3.1, 6.846], [0.024, 8.908, 8.796], [0.727, 7.261, 6.348], [7.322, 1.73, 5.322], [9.902, 6.721, 11.934], [2.472, 4.007, 12.347], [2.465, 5.737, 10.378], [1.306, 0.767, 5.791], [0.179, 10.134, 6.085], [4.764, 7.109, 12.15], [0.671, 2.4, 7.763], [1.283, 9.661, 12.888], [3.73, 6.478, 6.614], [7.495, 7.1, 5.588], [5.058, 0.998, 9.46], [7.357, 3.101, 6.229], [4.719, 2.188, 20.706], [10.158, 9.962, 20.489], [7.35, 7.546, 23.866], [3.697, 2.287, 18.912], [8.157, 0.72, 17.733], [8.498, 2.296, 24.294], [0.551, 0.861, 18.339], [8.824, 4.048, 22.481], [7.17, 9.177, 16.559], [2.752, 8.726, 16.453], [3.248, 5.793, 24.292], [0.85, 4.044, 22.288], [0.811, 9.296, 24.247], [1.598, 10.734, 20.273], [0.834, 4.061, 20.17], [8.5, 9.294, 24.294], [7.93, 4.037, 20.426], [6.099, 4.048, 22.282], [5.541, 0.372, 20.157], [6.67, 2.539, 17.778], [5.313, 5.896, 18.661], [7.351, 4.046, 23.868], [3.254, 9.3, 24.291], [6.058, 9.298, 24.236], [4.69, 9.298, 22.761], [1.599, 5.974, 20.12], [9.942, 9.297, 22.772], [3.253, 2.297, 24.29], [9.005, 7.734, 19.663], [3.57, 4.046, 22.473], [5.13, 3.808, 18.327], [9.66, 9.413, 16.736], [2.04, 2.478, 20.127], [3.574, 7.547, 22.481], [7.272, 2.078, 19.905], [4.69, 2.298, 22.761], [7.353, 0.545, 23.868], [0.809, 2.298, 24.249], [9.941, 2.297, 22.773], [2.103, 4.045, 23.871], [8.924, 0.724, 19.659], [0.288, 4.587, 18.33], [8.823, 7.55, 22.476], [6.053, 5.797, 24.238], [2.103, 7.546, 23.872], [6.1, 7.545, 22.28], [0.852, 7.549, 22.287], [4.942, 9.015, 20.662], [3.573, 0.549, 22.474], [8.165, 3.848, 18.4], [7.418, 9.926, 20.118], [2.108, 0.546, 23.873], [6.279, 5.885, 16.846], [10.454, 6.703, 18.826], [5.379, 1.158, 18.323], [3.386, 10.862, 19.356], [9.627, 5.298, 20.568], [0.806, 5.801, 24.24], [7.946, 2.951, 16.044], [8.496, 5.799, 24.291], [4.687, 5.796, 22.763], [7.182, 7.872, 20.306], [6.057, 2.299, 24.235], [3.551, 7.071, 18.269], [6.899, 5.663, 20.058], [9.448, 4.269, 16.837], [2.352, 9.22, 21.154], [8.826, 0.546, 22.482], [0.852, 0.545, 22.292], [6.101, 0.546, 22.282], [2.947, 7.523, 20.342], [9.937, 5.8, 22.767], [8.326, 0.599, 15.3], [5.134, 9.8, 13.288], [8.372, 10.105, 16.596], [1.069, 1.55, 17.029], [9.45, 5.025, 14.979], [7.06, 4.78, 14.12], [0.021, 2.554, 16.572], [6.025, 1.608, 15.947], [0.66, 2.551, 11.211], [2.101, 0.141, 14.182], [7.165, 2.216, 13.764], [2.392, 2.268, 17.332], [4.404, 6.078, 20.563], [1.573, 8.346, 18.809], [6.368, 7.66, 18.563], [1.32, 0.597, 15.835], [8.772, 5.973, 12.791], [2.303, 7.776, 17.467], [3.865, 10.184, 14.097], [9.78, 2.502, 20.59], [8.227, 5.654, 14.237], [1.272, 6.706, 17.114], [5.097, 8.251, 13.22], [7.456, 7.204, 16.771], [6.4, -0.216, 13.827], [7.311, 1.808, 15.194], [8.976, 6.284, 17.4]]}, "notes_on_the_results": {"note": "This is one small cell. Its step scatters from cell to cell by 0.6 to 1.2 V, depending on the layer, so only the mean of many is a prediction. A state's shares are as the DFT code divides it among the atoms, and another division would give other shares. In 32 of the 112 cells in the mean, cutting 3 bonds or fewer would part the two films. The other 80 have a mean shift of −0.44 ± 0.11 V."}, "run_times": ["melt and quench of 2 cells with the learned potential PET-MAD, 64 runs (171 atoms): 2,286 to 6,537 s each on 4 vCPUs (AMD EPYC, Intel Xeon).", "r²SCAN relaxation, 127 runs (171 atoms): 95 to 1,172 s each on 16 vCPUs (AMD EPYC, Intel Xeon).", "HSE06 single point, 3 runs (171 atoms): 509 to 821 s each on 16 vCPUs (AMD EPYC, Intel Xeon)."]}